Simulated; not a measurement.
{"formula": "PmPuO4", "space_group": "R-3m", "property": "refractive index and optical absorption", "method": {"name": "r²SCAN by independent particles, moved to HSE06's gap, without excitons, local fields, phonons or spin–orbit coupling", "program": "our DFT code", "known_error": "We have no test on magnets or with 4f electrons held in the core, and in our tests on 54 other crystals with direct gaps over 1.2 eV, it missed the refractive index measured below the gap by 3% on average."}, "notes": ["Spin–orbit coupling, which is left out, splits a partly filled f shell, and may change the gap and this spectrum markedly.", "The onsets share the error of HSE06's gap. We have no test on such magnets, and in our tests on four magnetic dioxides of actinides HSE06 missed the measured gap by 0.3 eV on average.", "Coordinates of k are in the reciprocal axes of the conventional cell.", "The remaining notes are on the crystal's structure and ground state.", "Pm is calculated as trivalent, with its 4f electrons held in the core, so their moment and levels are left out. Its PAW file is pslibrary's, regenerated with an added f projector that was set by agreement with VASP.", "A partly filled 5f shell has several states in r²SCAN, and a calculation can end in one that is up to 0.1 eV per atom above the lowest, with another gap and another ranking of the magnetic orders.", "r²SCAN puts the filled 5f levels of plutonium too high and the empty ones too low, so the real gap may be much wider than r²SCAN's, as it was by 1.5 to 2 eV in our tests of three dioxides.", "With spin–orbit coupling a gap in r²SCAN is usually too narrow, so it needn't be nearer the real one than the gap without.", "The ground state's values with spin–orbit coupling are our DFT code's without it, plus the changes that VASP finds in r²SCAN, since our DFT code can't add it with our PAW files that hold 4f electrons in the core.", "r²SCAN can choose the wrong magnetic order, or give one to a crystal that really has none."], "caution": "The crystal's structure or ground state is in some doubt; see the notes after the results.", "structure": {"cell": {"a": 3.876, "c": 18.28}, "sites": [["Pm", "3a", 0, 0, 0], ["Pu", "3b", 0, 0, 0.5], ["O", "6c", 0, 0, 0.1337], ["O", "6c", 0, 0, 0.384]], "relaxed_in": "r²SCAN", "starting_structure": "a calculated one from the Alexandria database"}, "values": {"refractive_index_at_long_wavelengths": 2.33, "electronic_permittivity": 5.43, "refractive_index_at_589_nm": 2.46, "refractive_index_at_589_nm_by_polarisation": {"across c": 2.45, "along c": 2.48}, "birefringence_at_long_wavelengths": 0.059, "birefringence_at_589_nm": 0.031, "abbe_number": 11, "onset_of_direct_absorption_at_1_per_μm_eV": 2.92, "onset_above_band_gap_eV": 0.35, "onset_of_direct_absorption_at_10_per_μm_eV": 3.14, "direct_absorption_at_589_nm_per_μm": 0, "efficiency_of_an_ideal_solar_cell_0.5_μm_thick_by_direct_absorption_percent": 5.1}, "ground_state": {"method": "r²SCAN", "program": "our DFT code", "energy_above_hull_meV_per_atom": 0, "magnetic_order_without_4f_moments": "ferromagnetic"}, "notes_on_the_results": {"notes": ["Every transition is moved up by 1.63 eV, which makes the least direct gap 2.80 eV, as in HSE06. The band gap in HSE06 is 2.57 eV, and without phonons nothing is absorbed between the two.", "The transition across r²SCAN's least direct gap, at the zone-boundary point k = (0, 0.5, 1), is forbidden or nearly so: its Kane energy 2|p|²/m is under 0.01 eV. No transition at that point up to 3.0 eV higher has a mean Kane energy of 1 eV.", "The polarisations' onsets lie close together: their spread, from where one reaches 1 per μm to where all do, is 0.04 eV.", "Up to 10 eV, the mean ε₂, smoothed by 0.1 eV, has 6 peaks, of which the lowest in energy and the most prominent are 3.1 at 3.4 eV, 5.2 at 4.1 eV, 5.5 at 6.3 eV and 4.1 at 9.2 eV.", "Sunlight (AM1.5G) offers 5.3 mA/cm² above the band gap of 2.57 eV, of which a film 500 nm thick on a mirror, with no reflection at its front, absorbs 2.5 by direct transitions. With only the radiative loss of a perfect absorber with that gap, a film's efficiency would be 5.1%. That is as uncertain as the absorption near the edge.", "The shift exceeds the gap that it corrects, so the strength of the absorption near the edge is uncertain. Where that absorption is strong, the index is uncertain too, even at long wavelengths. In a magnet one shift for all transitions is crude, and those within an ion's own shell, which colour many such crystals, are missing. With Pu, spin–orbit coupling could lower the edge by anything from almost nothing to about 1.2 eV, and no value from this spectrum is corrected for that. If p, d or f levels of Pu form a band edge, spin–orbit coupling mixes them, which can brighten a weak or forbidden transition, though not one that parity forbids. The 4f electrons of Pm are held in the core, so every transition from or to them is missing, and the real crystal can absorb light below these onsets. r²SCAN misplaces the f levels of Pu, so the transitions from or to them are unreliable.", "The remaining notes are on the crystal's structure and ground state.", "The ground state's moments on plutonium are the spins alone, without the orbital moments that spin–orbit coupling brings. The real moments on plutonium, and their order, may be quite different, or they may vanish.", "The ground state's band edges weren't searched for again with spin–orbit coupling, so its gap with that may be too wide."]}, "run_times": {"this_property": ["Our DFT code, HSE06 single point with band energies, 2 runs (6 atoms, 108 k-points, bands at 4 k-points, spin-polarised): 74 to 80 s each on 16 vCPUs (Intel Xeon).", "Our DFT code, PBEsol+U single point, 2 runs (6 atoms, 32 k-points, spin-polarised): 5 to 7 s each on 4 vCPUs (Intel Xeon).", "Our DFT code, PBEsol+U search for the lowest filling of the orbitals (6 atoms, 32 k-points, spin-polarised, light settings): 31 s on 4 vCPUs (Intel Xeon).", "Our DFT code, r²SCAN single point with independent-particle optics, 2 runs (6 atoms, 512 k-points, spin-polarised): 48 s (1 k-point for the optics, 26 empty bands) and 12 min (36 empty bands, k·p interpolation between the k-points) on 4 vCPUs (Intel Xeon).", "Together these used 94 vCPU-minutes."]}}